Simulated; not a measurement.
{"formula": "Ba2PdGa10", "space_group": "I4/mmm", "property": "optical response and colour of a metal", "method": {"name": "r²SCAN", "program": "dft", "known_error": "In our tests on 21 metals, its reflectance near 633 nm missed the measured one by 4 percentage points in the median, but by 19 to 28 in copper, TiN and AuAl₂, and in an earlier test by 38 in VN."}, "notes": ["The spectrum is that of independent particles, without local fields or spin–orbit coupling. The free electrons' damping isn't calculated, but taken as 0.1 eV. The transitions between bands are smeared by 0.1 eV, and their lifetimes, which would smooth peaks and dips, are left out.", "A reflectance is a flat surface's at normal incidence, and the colour is that of its mirror reflection in daylight. They and ε are means over polarisations. The film is free-standing and has that mean ε, and the sunlight is AM1.5G. The sphere is far smaller than the wavelength, and a value for a range is a mean over photon energy. The dip is the lowest clear local minimum from 390 to 750 nm, and its place is only rough.", "The lowest plasmon is taken as the first energy at which ε₁ rises through zero with an ε₂ under 2, or under 5 if that zero is sharp. The strongest peak of energy loss can lie far higher. Over 8 eV ε₁ often grazes zero, so the plasmon can be many eV wide, and another zero could have counted. Its energy hasn't been tested against measurement."], "values": {"unscreened_plasma_energy_of_free_electrons_eV": 4.24, "least_unscreened_plasma_energy_over_polarisations_eV": 2.57, "polarisation_of_plasmon_and_onset": "across c", "lowest_plasmon_eV": 12.37, "interband_onset_eV": null, "reflectance_percent": {"450 nm": 58, "550 nm": 57, "633 nm": 57, "650 nm": 58}, "permittivity_at_633_nm": {"ε1": -1.4, "ε2": 21}, "dip_in_reflectance": {"wavelength_nm": 600, "reflectance_percent": 56}, "interband_ε2": {"0.5 eV": 73, "0.75 eV": 52, "1 eV": 38, "1.25 eV": 26, "1.5 eV": 20, "2 eV": 20, "3 eV": 18, "5 eV": 5.8}, "plasmonic_quality_−ε1/ε2_at_633_nm": 0.07, "colour_CIELAB": {"L*": 80, "a*": -1, "b*": -1, "C*": 1}, "sunlight_absorbed_by_an_opaque_piece_percent": 37, "daylight_through_a_10_nm_film_percent": 20, "width_of_hyperbolic_range_eV": 0.0, "absorption_of_a_small_sphere_in_water_um2_per_um3": {"400 to 700 nm": 13, "700 to 1350 nm": 5.2}, "mean_interband_ε2_from_800_to_2500_nm": 40}, "structure": {"cell": {"a": 4.496, "c": 27.009}, "sites": [["Ba", "4e", 0, 0, 0.1474], ["Pd", "2a", 0, 0, 0], ["Ga", "4d", 0, 0.5, 0.25], ["Ga", "4e", 0, 0, 0.3024], ["Ga", "4e", 0, 0, 0.3987], ["Ga", "8g", 0, 0.5, 0.0491]], "relaxed_in": "r²SCAN", "starting_structure": "a guess, made by putting other elements into another crystal's structure, and relaxing or resizing it with learned potentials"}, "ground_state": {"method": "r²SCAN", "program": "dft", "energy_above_hull_meV_per_atom": 2, "magnetic_order": "none"}, "notes_on_the_results": {"notes": ["The free electrons' plasma energy is 4.24 eV (4.9 across c and 2.6 along c). The plasmon is given for light polarised across c, where the crystal conducts best. With the transitions between bands, the lowest plasmon lies at 12.37 eV, where that polarisation's ε₁ rises through zero and ε₂, with the free electrons' part, is 0.49.", "For light polarised across c, the ε₂ of the transitions between bands is already over 1 at 0.3 eV, the lowest energy that is looked at, so no onset is given. A clear window, in which it stays under 1 just above the plasmon, is looked for only where the plasmon lies under 5 eV.", "At 633 nm, by axis, ε is −6.7 + 21i across c and 9.2 + 19i along c. Depending on the polarisation, it reflects 61% across c and 48% along c, a contrast of 13 points.", "The absorption of a small sphere of it in water has no strong, clear peak between 0.5 and 5 eV, but rises to 90 μm² per μm³ by 5 eV. The sphere's plasmon needs ε₁ near −3.5 and a small ε₂.", "From 1.38 eV to 2.80 eV, ε₁ is negative for one polarisation and positive for another, and that is the widest of several such stretches. But to count as hyperbolic it has to be larger in size than ε₂ in both, and no such range is 0.05 eV wide. Within that stretch it comes nearest at 1.92 eV, where ε is −7.4 + 22i across c and 8.7 + 19i along c."]}, "run_times": {"this_property": ["r²SCAN single point with independent-particle optics (13 atoms, 256 k-points, 128-point k-mesh for the optics, 178 bands, k·p interpolation between the k-points): 1.8 min on 4 vCPUs (AMD EPYC)."]}}